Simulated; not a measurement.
{"formula": "Ga3AlP4", "space_group": "I-42m", "property": "band gap under pressure", "method": {"name": "r²SCAN, from cells of slightly less and more volume with the shape and atoms relaxed, at 0 K", "program": "dft", "known_error": "In our tests of r²SCAN on nine mostly stiff crystals without moments, the gap's dE/d ln V was on average 1.0 eV from the measured one and its dE/dP 7 meV per GPa, though a soft crystal's error per GPa can be many times that."}, "notes": ["The remaining notes are on the crystal's structure and ground state.", "The gap in r²SCAN is typically 20 to 30% too narrow, by our tests."], "structure": {"cell": {"a": 5.459, "c": 10.918}, "sites": [["Ga", "2a", 0, 0, 0], ["Ga", "4d", 0, 0.5, 0.25], ["Al", "2b", 0, 0, 0.5], ["P", "8i", 0.2502, 0.2502, 0.375]], "relaxed_in": "r²SCAN", "starting_structure": "a calculated one from the Alexandria database"}, "values": {"gap_slope_with_pressure_meV_per_GPa": -19.1, "gap_slope_with_log_volume_eV": 1.7, "least_direct_gap_slope_with_log_volume_eV": 1.89, "hydrostatic_bulk_modulus_GPa": 88.7}, "ground_state": {"method": "r²SCAN", "program": "dft", "energy_above_hull_meV_per_atom": 3, "band_gap_eV": 1.89, "magnetic_order": "none"}, "notes_on_the_results": {"notes": ["With 2% less and more volume (steps of 0.02 in ln V), and the shape and atoms relaxed, the pressure changes by +1.85 and −1.70 GPa, which is a bulk modulus of 88.7 GPa. Each 1% of volume changes a by 0.34% and c by 0.33%.", "The r²SCAN gap changes by −35 meV when squeezed and by +33 meV when stretched, so dE/d ln V is 1.70 eV and dE/dP is −19.1 meV per GPa.", "The least direct gap changes by −39 meV when squeezed and by +37 meV when stretched, so its dE/d ln V is 1.89 eV and its dE/dP is −21.3 meV per GPa."]}, "run_times": {"this_property": ["r²SCAN relaxation in a fixed cell, 5 runs (8 atoms, 245 k-points): from 7 s (1 step) to 11 s (2 steps) on 4 vCPUs (AMD EPYC), summing to 46 s.", "r²SCAN single point with band energies, 3 runs (8 atoms, 75 k-points, bands at 42 k-points): 5 to 8 s each on 4 vCPUs (AMD EPYC), summing to 20 s.", "Together these used 4.4 vCPU-minutes."]}}